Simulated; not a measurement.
{"material": "amorphous Zr₇₆Si₁₅Sr₉ oxide", "nominal_atomic_percent": {"O": 65.64, "Si": 5.15, "Sr": 3.09, "Zr": 26.12}, "how_its_cells_were_made": "The learned potential PET-MAD-S 1.6 cooled 6 melts of about 100 atoms (starting temperature 3600 to 4200 K) at 79 to 92 K/ps, with its pressure corrected to DFT's, to 45% of their starting temperature, and then to 300 K in a few ps. VASP, in r²SCAN+rVV10 without spin, then relaxed each glass's atoms and volume at 0 K. Springs kept the hot anions from pairing. So fast a quench leaves more disorder than a real glass has, and the composition may really crystallise or unmix.", "cell": "Number 6 of 6. One cell's values scatter about the glass's.", "atoms_in_the_cell": {"O": 65, "Si": 5, "Sr": 3, "Zr": 26}, "structure": {"method": "A learned potential's quench, last relaxed in r²SCAN+rVV10 by our DFT code.", "cubic_cell_side_angstrom": 10.785, "positions_angstrom": {"O": [[4.27, 7.0, 3.77], [0.66, 6.19, 7.44], [10.51, 9.87, 9.4], [6.61, 5.73, 4.09], [2.31, 8.41, 2.93], [4.72, 7.93, 9.75], [9.75, 0.34, 3.23], [8.66, 4.03, 10.55], [6.84, 2.08, 8.17], [1.28, 1.14, 8.64], [1.47, 0.1, 6.44], [2.96, 1.33, 1.47], [8.47, 3.89, 3.61], [6.75, 1.9, 3.19], [0.47, 8.71, 7.37], [4.73, 0.12, 3.65], [5.9, 0.41, 1.04], [1.61, 3.94, 8.11], [1.38, 4.17, 5.39], [3.36, 9.12, 5.25], [7.16, 5.26, 1.49], [8.34, 1.19, 10.52], [5.9, 6.76, 7.38], [7.39, 10.15, 3.27], [4.01, 4.7, 5.34], [2.91, 2.96, 10.16], [4.69, 5.58, 0.4], [10.26, 2.33, 5.51], [3.18, 6.91, 7.8], [6.55, 9.96, 9.51], [1.16, 3.05, 3.04], [0.75, 1.4, 0.18], [4.43, 1.15, 9.08], [6.72, 5.24, 9.57], [9.85, 7.45, 1.9], [2.19, 9.64, 8.84], [0.55, 4.13, 10.55], [9.67, 2.19, 1.66], [4.8, 0.38, 6.38], [8.1, 7.59, 3.95], [8.76, 9.77, 1.12], [10.01, 5.84, 4.6], [6.08, 7.81, 1.6], [3.5, 2.18, 3.96], [4.93, 3.93, 2.86], [1.39, 0.44, 3.99], [2.35, 5.4, 2.22], [6.26, 2.97, 0.33], [7.9, 4.18, 6.19], [10.3, 4.96, 2.21], [9.8, 2.92, 8.2], [1.59, 7.85, 0.43], [10.45, 7.04, 9.94], [2.93, 2.18, 6.51], [1.97, 6.89, 5.13], [6.59, 9.07, 5.9], [8.24, 0.6, 5.71], [6.14, 2.33, 5.73], [8.75, 7.26, 6.74], [2.34, 5.7, 9.93], [10.28, 8.99, 4.79], [0.86, 9.94, 1.45], [10.13, 0.34, 7.3], [3.47, 9.69, 0.74], [4.25, 4.3, 7.97]], "Si": [[7.1, 4.35, 0.1], [0.77, 10.32, 8.03], [3.02, 7.85, 4.3], [1.96, 4.13, 9.7], [2.2, 9.0, 1.45]], "Sr": [[8.38, 9.53, 7.82], [4.54, 9.04, 7.56], [9.08, 5.42, 8.47]], "Zr": [[1.51, 7.54, 8.83], [4.76, 2.35, 7.33], [10.72, 7.25, 5.88], [2.69, 5.24, 6.71], [10.48, 3.92, 4.11], [2.66, 0.94, 10.24], [2.92, 4.09, 3.76], [0.85, 5.84, 1.03], [4.74, 1.72, 2.36], [6.96, 7.08, 5.77], [8.08, 0.9, 1.9], [9.06, 9.04, 3.09], [4.83, 5.97, 9.19], [8.33, 2.39, 6.8], [9.9, 2.46, 10.34], [6.39, 0.12, 4.91], [8.59, 5.91, 2.89], [10.48, 0.17, 5.21], [6.38, 1.19, 9.92], [3.14, 0.44, 5.09], [6.6, 3.72, 4.33], [0.93, 2.33, 7.07], [5.47, 9.12, 0.34], [10.3, 8.81, 0.23], [5.23, 6.05, 2.19], [0.72, 1.27, 2.2]]}}, "density": {"method": "The volume that VASP's r²SCAN+rVV10 gave after the learned potential's quench.", "known_error": "It was 4% from the measured density (root mean square) in 45 oxide glasses and dense films.", "g_per_cm3": 5.05}, "thermal_conductivity": {"method": "Calculated by the harmonic theory of Allen and Feldman, in r²SCAN+rVV10 without spin, by our plane-wave PAW DFT code. That relaxed the cell's atoms again at its volume, to 0.003 eV/Å, and found its force constants by perturbation theory, at 500 eV and Γ. They were interpolated to 4×4×4 wavevectors, with the long-ranged forces of the Born charges. A mode's diffusivity sums its couplings to the others by the heat flux, and we gave that sum's delta function a Gaussian's standard deviation of 1.2 meV, which is four spacings of the lower half of the modes. The modes have Bose–Einstein statistics, and the structure is frozen at every temperature. Anharmonicity, the long free paths of sound waves, any electrons' heat and a film's interfaces are left out.", "known_error": "It usually reads low, and it failed its check on films. For about 55 bulk oxide glasses at room temperature, it gave a median 0.8 of the measured value, and 0.65 to 1.1 for eight in ten. About a quarter of those were measured as diffusivities, which we multiplied by our own heat capacities. For 19 oxide and nitride films the median was 0.8 too, but that range was 0.5 to 1.6, and it predicted the changes between one laboratory's films no better than assuming none. In–Zn and In–Ga–Zn oxides read 0.45 to 0.75, and no oxide of Hf or Zr could be checked. Other temperatures are nearly unchecked, and the cold values can be much lower still, as Si₃N₄'s was at 100 K.", "at_300_k_w_per_m_k": 0.943, "along_x_y_and_z_at_300_k_w_per_m_k": [0.876, 0.945, 1.01], "by_temperature_w_per_m_k": {"100 K": 0.465, "150 K": 0.653, "200 K": 0.786, "250 K": 0.878, "300 K": 0.943, "400 K": 1.02, "500 K": 1.07, "600 K": 1.1}}, "dielectric_response": {"method": "Perturbation theory in r²SCAN+rVV10 by our DFT code, on a shifted 2×2×2 mesh, with the ions' part from the harmonic modes at Γ. One soft mode can dominate that part in a cell.", "known_error": "These weren't themselves checked against measurements. In 356 oxide cells both constants were a median 2% above those of a method in VASP, whose static constant erred by about 25% against measured oxides. That one was 1.6 to 1.8 times too high for five of nine films with much La or Zr, and only 0.4 to 0.6 of the four highest measured constants, those of Nb₂O₅, SrTa₂O₆, LaLuO₃ and a bismuth borate.", "electronic_dielectric_constant": 4.27, "static_dielectric_constant": 19.6, "mean_born_charges_e": {"O": -2.44, "Si": 3.66, "Sr": 2.59, "Zr": 5.11}}, "run_times": ["r²SCAN+rVV10 relaxation, perturbation theory with a field and Allen–Feldman sums in our DFT code (99 atoms): 592 s on 16 vCPUs (AMD EPYC)."]}